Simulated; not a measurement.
{"formula": "SrPdAl", "space_group": "Pnma", "property": "optical response and colour of a metal", "method": {"name": "r²SCAN", "program": "dft", "known_error": "In our tests on 21 metals, its reflectance near 633 nm missed the measured one by 4 percentage points in the median, but by 19 to 28 in copper, TiN and AuAl₂, and in an earlier test by 38 in VN."}, "notes": ["The spectrum is that of independent particles, without local fields or spin–orbit coupling. The free electrons' damping isn't calculated, but taken as 0.1 eV. The transitions between bands are smeared by 0.1 eV, and their lifetimes, which would smooth peaks and dips, are left out.", "A reflectance is a flat surface's at normal incidence, and the colour is that of its mirror reflection in daylight. They and ε are means over polarisations. The film is free-standing and has that mean ε, and the sunlight is AM1.5G. The sphere is far smaller than the wavelength, and a value for a range is a mean over photon energy.", "The lowest plasmon is taken as the first energy at which ε₁ rises through zero with an ε₂ under 2, or under 5 if that zero is sharp. The strongest peak of energy loss can lie far higher. Over 8 eV ε₁ often grazes zero, so the plasmon can be many eV wide, and another zero could have counted. Its energy hasn't been tested against measurement."], "caution": "The crystal's structure or ground state is in some doubt; see the notes after the results.", "values": {"unscreened_plasma_energy_of_free_electrons_eV": 3.68, "least_unscreened_plasma_energy_over_polarisations_eV": 2.69, "polarisation_of_plasmon_and_onset": "along b", "lowest_plasmon_eV": 11.75, "interband_onset_eV": null, "reflectance_percent": {"450 nm": 58, "550 nm": 58, "633 nm": 56, "650 nm": 56}, "permittivity_at_633_nm": {"ε1": -4.9, "ε2": 14}, "interband_ε2": {"0.5 eV": 62, "0.75 eV": 46, "1 eV": 35, "1.25 eV": 26, "1.5 eV": 20, "2 eV": 14, "3 eV": 5.8, "5 eV": 3.5}, "plasmonic_quality_−ε1/ε2_at_633_nm": 0.35, "colour_CIELAB": {"L*": 81, "a*": -1, "b*": 0, "C*": 1}, "sunlight_absorbed_by_an_opaque_piece_percent": 37, "daylight_through_a_10_nm_film_percent": 31, "width_of_hyperbolic_range_eV": 0.0, "absorption_of_a_small_sphere_in_water_um2_per_um3": {"400 to 700 nm": 27, "700 to 1350 nm": 5.8}, "mean_interband_ε2_from_800_to_2500_nm": 36}, "structure": {"cell": {"a": 7.474, "b": 4.305, "c": 8.608}, "sites": [["Sr", "4c", 0.0322, 0.25, 0.179], ["Pd", "4c", 0.2922, 0.25, 0.8932], ["Al", "4c", 0.1308, 0.25, 0.5516]], "relaxed_in": "r²SCAN", "starting_structure": "a calculated one from the Alexandria database"}, "ground_state": {"method": "r²SCAN", "program": "dft", "energy_above_hull_meV_per_atom": 43, "magnetic_order": "none"}, "notes_on_the_results": {"notes": ["The free electrons' plasma energy is 3.68 eV (3.2 along a, 4.8 along b and 2.7 along c). The plasmon is given for light polarised along b, where the crystal conducts best. That polarisation's ε₁ first rises through zero at 6.77 eV, but with an ε₂ of 2.2 that is too damped to count as a plasmon. With such a loss a zero counts only if its width is under a fifth of its energy, and this one's width is 2.53 eV. The lowest zero that is sharp, or has little loss, is the plasmon at 11.75 eV.", "For light polarised along b, the ε₂ of the transitions between bands is already over 1 at 0.3 eV, the lowest energy that is looked at, so no onset is given. A clear window, in which it stays under 1 just above the plasmon, is looked for only where the plasmon lies under 5 eV.", "At 633 nm, by axis, ε is −7.7 + 14i along a, −7.2 + 14i along b and 0.16 + 14i along c. Depending on the polarisation, it reflects 61% along a, 60% along b and 47% along c, a contrast of 14 points.", "The absorption of a small sphere of it in water has no strong, clear peak between 0.5 and 5 eV, but rises to 101 μm² per μm³ by 5 eV. The sphere's plasmon needs ε₁ near −3.5 and a small ε₂.", "From 6.77 eV to 7.21 eV, ε₁ is negative for one polarisation and positive for another, and that is the widest of several such stretches. But to count as hyperbolic it has to be larger in size than ε₂ in both, and no such range is 0.05 eV wide. Within that stretch it comes nearest at 7.04 eV, where ε is −0.16 + 2.3i along a, 0.15 + 2.3i along b and 0.02 + 2.3i along c.", "The remaining notes are on the crystal's structure and ground state.", "Another structure of this formula, one built by analogy with a form of CaPdAl, in space group Pbcm, lies 30 meV per atom below the crystal."]}, "run_times": {"this_property": ["r²SCAN single point with independent-particle optics (12 atoms, 224 k-points, 112-point k-mesh for the optics, 182 bands, k·p interpolation between the k-points): 1.9 min on 4 vCPUs (AMD EPYC)."]}}